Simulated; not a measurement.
{"formula": "Mg2VO2(BO3)", "space_group": "Pbam", "property": "infrared spectrum", "method": {"name": "r²SCAN+U (U = 1 eV on V), from the harmonic vibrations at Γ and the Born charges, with those charges from Berry phases, and with the electronic permittivity in HSE06", "program": "dft", "known_error": "In our tests of r²SCAN on 200 measured infrared and Raman lines of 41 crystals, half of the frequencies were within 1.6% and nine in ten within 7%, soft ones worst, but no intensity was compared with a measurement; none of those tests was on a magnet."}, "notes": ["In our tests HSE06's electronic permittivity was 5% below the measured one in MnO, and 7 to 25% below PBEsol+U's in four oxides.", "By symmetry, the optical modes are 16Ag + 16B1g + 8B2g + 8B3g, seen in Raman spectra alone; 9B1u + 19B2u + 19B3u, seen in infrared spectra alone; and 10Au, seen in neither.", "Only a few kinds of bond are examined in naming a mode's motion, so it may also stretch others.", "The lines are at their harmonic, transverse frequencies. Stability away from Γ wasn't calculated. Intensities are areas, averaged over directions and for a mole of the formula as it's written. A relative one has the largest as 100, and is null where symmetry forbids the line. Brackets give the direction of the field that is absorbed. Only the main shares of the kinetic energy are given.", "The remaining notes are on the crystal's structure and ground state.", "In our tests on oxides, the gap in r²SCAN with a U missed measured ones by 0.5 eV on average, and was about as often too wide as too narrow.", "r²SCAN+U can choose the wrong magnetic order, or give one to a crystal that really has none."], "caution": "Some of these results are doubtful; see the notes after them.", "values": {"infrared_active_lines": 47, "strongest_line_cm-1": 1234, "its_intensity_km_per_mol": 1432, "total_intensity_km_per_mol": 7065, "highest_polar_longitudinal_frequency_cm-1": 1371, "lines": [{"frequency_cm-1": 85, "symmetry": "Au", "relative_intensity": null, "raman_active": false, "kinetic_energy": "O 40%, V 34%, Mg 25%"}, {"frequency_cm-1": 108, "symmetry": "B2g", "relative_intensity": null, "raman_active": true, "kinetic_energy": "V 39%, O 39%, Mg 20%"}, {"frequency_cm-1": 142, "symmetry": "Au", "relative_intensity": null, "raman_active": false, "kinetic_energy": "Mg 50%, O 44%"}, {"frequency_cm-1": 145, "symmetry": "B3g", "relative_intensity": null, "raman_active": true, "kinetic_energy": "V 53%, O 34%"}, {"frequency_cm-1": 150, "symmetry": "B2u (∥ b)", "relative_intensity": 0, "raman_active": false, "kinetic_energy": "V 38%, O 36%, Mg 24%"}, {"frequency_cm-1": 161, "symmetry": "B1u (∥ c)", "relative_intensity": 0, "raman_active": false, "kinetic_energy": "Mg 51%, O 40%"}, {"frequency_cm-1": 163, "symmetry": "Ag", "relative_intensity": null, "raman_active": true, "kinetic_energy": "O 40%, Mg 27%, V 27%"}, {"frequency_cm-1": 178, "symmetry": "B3g", "relative_intensity": null, "raman_active": true, "kinetic_energy": "Mg 43%, O 40%, V 15%"}, {"frequency_cm-1": 183, "symmetry": "Ag", "relative_intensity": null, "raman_active": true, "kinetic_energy": "V 58%, O 32%"}, {"frequency_cm-1": 187, "symmetry": "B2u (∥ b)", "relative_intensity": 0, "raman_active": false, "kinetic_energy": "Mg 49%, V 30%, O 20%"}, {"frequency_cm-1": 188, "symmetry": "B3u (∥ a)", "relative_intensity": 0, "raman_active": false, "kinetic_energy": "Mg 45%, V 34%, O 21%"}, {"frequency_cm-1": 190, "symmetry": "B2g", "relative_intensity": null, "raman_active": true, "kinetic_energy": "O 34%, V 32%, Mg 27%"}, {"frequency_cm-1": 208, "symmetry": "B3u (∥ a)", "relative_intensity": 0, "raman_active": false, "kinetic_energy": "Mg 44%, O 29%, V 25%"}, {"frequency_cm-1": 211, "symmetry": "Au", "relative_intensity": null, "raman_active": false, "kinetic_energy": "O 36%, V 30%, Mg 26%"}, {"frequency_cm-1": 218, "symmetry": "B1g", "relative_intensity": null, "raman_active": true, "kinetic_energy": "V 68%, Mg 17%, O 15%"}, {"frequency_cm-1": 219, "symmetry": "B1u (∥ c)", "relative_intensity": 1, "raman_active": false, "kinetic_energy": "Mg 46%, O 27%, V 26%"}, {"frequency_cm-1": 229, "symmetry": "B1u (∥ c)", "relative_intensity": 0, "raman_active": false, "kinetic_energy": "Mg 59%, O 23%"}, {"frequency_cm-1": 230, "symmetry": "Au", "relative_intensity": null, "raman_active": false, "kinetic_energy": "Mg 77%, O 22%"}, {"frequency_cm-1": 234, "symmetry": "B2u (∥ b)", "relative_intensity": 0, "raman_active": false, "kinetic_energy": "Mg 44%, O 39%"}, {"frequency_cm-1": 239, "symmetry": "Ag", "relative_intensity": null, "raman_active": true, "kinetic_energy": "Mg 37%, O 34%, V 22%"}, {"frequency_cm-1": 251, "symmetry": "B3u (∥ a)", "relative_intensity": 0, "raman_active": false, "kinetic_energy": "Mg 37%, O 35%, V 23%"}, {"frequency_cm-1": 256, "symmetry": "B1g", "relative_intensity": null, "raman_active": true, "kinetic_energy": "O 47%, Mg 41%"}, {"frequency_cm-1": 260, "symmetry": "B3g", "relative_intensity": null, "raman_active": true, "kinetic_energy": "O 77%, B 16%", "motion": "shifts BO₃ groups"}, {"frequency_cm-1": 266, "symmetry": "B2g", "relative_intensity": null, "raman_active": true, "kinetic_energy": "O 95%", "motion": "turns BO₃ groups"}, {"frequency_cm-1": 266, "symmetry": "B1g", "relative_intensity": null, "raman_active": true, "kinetic_energy": "V 63%, O 35%"}, {"frequency_cm-1": 269, "symmetry": "Au", "relative_intensity": null, "raman_active": false, "kinetic_energy": "O 60%, Mg 22%"}, {"frequency_cm-1": 274, "symmetry": "B3u (∥ a)", "relative_intensity": 0, "raman_active": false, "kinetic_energy": "Mg 52%, O 30%"}, {"frequency_cm-1": 280, "symmetry": "B1u (∥ c)", "relative_intensity": 0, "raman_active": false, "kinetic_energy": "O 88%", "motion": "turns BO₃ groups"}, {"frequency_cm-1": 290, "symmetry": "B3g", "relative_intensity": null, "raman_active": true, "kinetic_energy": "O 93%", "motion": "turns BO₃ groups"}, {"frequency_cm-1": 295, "symmetry": "B2g", "relative_intensity": null, "raman_active": true, "kinetic_energy": "O 69%, Mg 18%", "motion": "stretches Mg–O"}, {"frequency_cm-1": 311, "symmetry": "B3u (∥ a)", "relative_intensity": 1, "raman_active": false, "kinetic_energy": "Mg 57%, O 29%"}, {"frequency_cm-1": 314, "symmetry": "B1g", "relative_intensity": null, "raman_active": true, "kinetic_energy": "O 76%, B 17%", "motion": "shifts BO₃ groups"}, {"frequency_cm-1": 321, "symmetry": "B1u (∥ c)", "relative_intensity": 29, "raman_active": false, "kinetic_energy": "Mg 49%, O 40%", "motion": "stretches Mg–O"}, {"frequency_cm-1": 326, "symmetry": "Ag", "relative_intensity": null, "raman_active": true, "kinetic_energy": "O 75%, V 19%"}, {"frequency_cm-1": 329, "symmetry": "Au", "relative_intensity": null, "raman_active": false, "kinetic_energy": "O 53%, Mg 47%", "motion": "stretches Mg–O"}, {"frequency_cm-1": 330, "symmetry": "B3g", "relative_intensity": null, "raman_active": true, "kinetic_energy": "O 55%, Mg 45%", "motion": "stretches Mg–O"}, {"frequency_cm-1": 330, "symmetry": "B2g", "relative_intensity": null, "raman_active": true, "kinetic_energy": "O 61%, Mg 33%", "motion": "stretches Mg–O"}, {"frequency_cm-1": 345, "symmetry": "B2u (∥ b)", "relative_intensity": 0, "raman_active": false, "kinetic_energy": "Mg 47%, O 33%"}, {"frequency_cm-1": 351, "symmetry": "B1u (∥ c)", "relative_intensity": 5, "raman_active": false, "kinetic_energy": "O 53%, Mg 43%", "motion": "stretches Mg–O"}, {"frequency_cm-1": 351, "symmetry": "B2u (∥ b)", "relative_intensity": 5, "raman_active": false, "kinetic_energy": "Mg 48%, O 42%", "motion": "stretches Mg–O"}, {"frequency_cm-1": 353, "symmetry": "Ag", "relative_intensity": null, "raman_active": true, "kinetic_energy": "O 49%, Mg 33%", "motion": "stretches Mg–O"}, {"frequency_cm-1": 355, "symmetry": "Au", "relative_intensity": null, "raman_active": false, "kinetic_energy": "O 58%, Mg 37%", "motion": "stretches Mg–O"}, {"frequency_cm-1": 360, "symmetry": "B2u (∥ b)", "relative_intensity": 3, "raman_active": false, "kinetic_energy": "O 52%, Mg 45%", "motion": "stretches Mg–O"}, {"frequency_cm-1": 362, "symmetry": "B1g", "relative_intensity": null, "raman_active": true, "kinetic_energy": "O 80%, Mg 18%", "motion": "turns BO₃ groups"}, {"frequency_cm-1": 366, "symmetry": "Ag", "relative_intensity": null, "raman_active": true, "kinetic_energy": "O 49%, Mg 42%", "motion": "stretches Mg–O"}, {"frequency_cm-1": 368, "symmetry": "B3u (∥ a)", "relative_intensity": 0, "raman_active": false, "kinetic_energy": "O 66%, Mg 29%", "motion": "stretches Mg–O"}, {"frequency_cm-1": 372, "symmetry": "B2u (∥ b)", "relative_intensity": 0, "raman_active": false, "kinetic_energy": "Mg 59%, O 41%", "motion": "stretches Mg–O"}, {"frequency_cm-1": 382, "symmetry": "B3u (∥ a)", "relative_intensity": 24, "raman_active": false, "kinetic_energy": "Mg 63%, O 32%", "motion": "stretches Mg–O"}, {"frequency_cm-1": 389, "symmetry": "B3g", "relative_intensity": null, "raman_active": true, "kinetic_energy": "O 91%", "motion": "stretches V–O"}, {"frequency_cm-1": 390, "symmetry": "B2g", "relative_intensity": null, "raman_active": true, "kinetic_energy": "O 92%", "motion": "stretches V–O"}, {"frequency_cm-1": 391, "symmetry": "B1g", "relative_intensity": null, "raman_active": true, "kinetic_energy": "Mg 59%, O 21%, V 19%"}, {"frequency_cm-1": 392, "symmetry": "B3u (∥ a)", "relative_intensity": 15, "raman_active": false, "kinetic_energy": "O 48%, Mg 47%", "motion": "stretches Mg–O"}, {"frequency_cm-1": 397, "symmetry": "Ag", "relative_intensity": null, "raman_active": true, "kinetic_energy": "O 79%", "motion": "stretches V–O"}, {"frequency_cm-1": 402, "symmetry": "B2u (∥ b)", "relative_intensity": 40, "raman_active": false, "kinetic_energy": "O 53%, V 28%, Mg 17%", "motion": "stretches V–O"}, {"frequency_cm-1": 406, "symmetry": "B1g", "relative_intensity": null, "raman_active": true, "kinetic_energy": "O 78%"}, {"frequency_cm-1": 418, "symmetry": "B3u (∥ a)", "relative_intensity": 4, "raman_active": false, "kinetic_energy": "O 53%, Mg 34%"}, {"frequency_cm-1": 419, "symmetry": "B2u (∥ b)", "relative_intensity": 0, "raman_active": false, "kinetic_energy": "Mg 55%, O 33%"}, {"frequency_cm-1": 421, "symmetry": "Au", "relative_intensity": null, "raman_active": false, "kinetic_energy": "O 75%", "motion": "stretches V–O and Mg–O"}, {"frequency_cm-1": 423, "symmetry": "B1g", "relative_intensity": null, "raman_active": true, "kinetic_energy": "O 85%", "motion": "stretches Mg–O"}, {"frequency_cm-1": 423, "symmetry": "B1u (∥ c)", "relative_intensity": 80, "raman_active": false, "kinetic_energy": "O 76%", "motion": "stretches V–O and Mg–O"}, {"frequency_cm-1": 449, "symmetry": "B2g", "relative_intensity": null, "raman_active": true, "kinetic_energy": "O 88%", "motion": "stretches V–O"}, {"frequency_cm-1": 451, "symmetry": "B3g", "relative_intensity": null, "raman_active": true, "kinetic_energy": "O 89%", "motion": "stretches V–O"}, {"frequency_cm-1": 452, "symmetry": "B2u (∥ b)", "relative_intensity": 0, "raman_active": false, "kinetic_energy": "Mg 83%"}, {"frequency_cm-1": 454, "symmetry": "B1u (∥ c)", "relative_intensity": 12, "raman_active": false, "kinetic_energy": "O 89%", "motion": "stretches V–O"}, {"frequency_cm-1": 456, "symmetry": "Au", "relative_intensity": null, "raman_active": false, "kinetic_energy": "O 90%", "motion": "stretches V–O"}, {"frequency_cm-1": 460, "symmetry": "B2u (∥ b)", "relative_intensity": 10, "raman_active": false, "kinetic_energy": "O 62%, Mg 37%", "motion": "stretches Mg–O"}, {"frequency_cm-1": 468, "symmetry": "Ag", "relative_intensity": null, "raman_active": true, "kinetic_energy": "O 67%, Mg 28%", "motion": "stretches Mg–O"}, {"frequency_cm-1": 473, "symmetry": "B3u (∥ a)", "relative_intensity": 29, "raman_active": false, "kinetic_energy": "Mg 63%, O 36%", "motion": "stretches Mg–O"}, {"frequency_cm-1": 496, "symmetry": "B3u (∥ a)", "relative_intensity": 10, "raman_active": false, "kinetic_energy": "O 56%, Mg 39%", "motion": "stretches Mg–O"}, {"frequency_cm-1": 524, "symmetry": "Ag", "relative_intensity": null, "raman_active": true, "kinetic_energy": "O 76%", "motion": "stretches Mg–O"}, {"frequency_cm-1": 531, "symmetry": "B2u (∥ b)", "relative_intensity": 12, "raman_active": false, "kinetic_energy": "O 68%, V 20%", "motion": "stretches Mg–O"}, {"frequency_cm-1": 543, "symmetry": "B3u (∥ a)", "relative_intensity": 14, "raman_active": false, "kinetic_energy": "O 43%, V 38%, Mg 19%", "motion": "stretches V–O"}, {"frequency_cm-1": 561, "symmetry": "B2u (∥ b)", "relative_intensity": 9, "raman_active": false, "kinetic_energy": "O 64%, Mg 24%", "motion": "stretches Mg–O"}, {"frequency_cm-1": 563, "symmetry": "B1g", "relative_intensity": null, "raman_active": true, "kinetic_energy": "O 66%, V 19%", "motion": "stretches Mg–O"}, {"frequency_cm-1": 574, "symmetry": "Ag", "relative_intensity": null, "raman_active": true, "kinetic_energy": "O 79%, V 17%", "motion": "stretches V–O"}, {"frequency_cm-1": 575, "symmetry": "B3u (∥ a)", "relative_intensity": 0, "raman_active": false, "kinetic_energy": "O 65%, Mg 26%", "motion": "stretches Mg–O"}, {"frequency_cm-1": 614, "symmetry": "Ag", "relative_intensity": null, "raman_active": true, "kinetic_energy": "O 93%", "motion": "stretches Mg–O and V–O"}, {"frequency_cm-1": 614, "symmetry": "B1g", "relative_intensity": null, "raman_active": true, "kinetic_energy": "O 77%", "motion": "stretches Mg–O and V–O"}, {"frequency_cm-1": 631, "symmetry": "B2u (∥ b)", "relative_intensity": 0, "raman_active": false, "kinetic_energy": "O 90%", "motion": "bends BO₃ groups"}, {"frequency_cm-1": 639, "symmetry": "B1g", "relative_intensity": null, "raman_active": true, "kinetic_energy": "O 89%"}, {"frequency_cm-1": 639, "symmetry": "B3u (∥ a)", "relative_intensity": 1, "raman_active": false, "kinetic_energy": "O 89%", "motion": "bends BO₃ groups"}, {"frequency_cm-1": 645, "symmetry": "B3u (∥ a)", "relative_intensity": 1, "raman_active": false, "kinetic_energy": "O 87%", "motion": "stretches Mg–O and V–O"}, {"frequency_cm-1": 649, "symmetry": "B1g", "relative_intensity": null, "raman_active": true, "kinetic_energy": "O 85%", "motion": "bends BO₃ groups"}, {"frequency_cm-1": 657, "symmetry": "Ag", "relative_intensity": null, "raman_active": true, "kinetic_energy": "O 82%", "motion": "bends BO₃ groups"}, {"frequency_cm-1": 677, "symmetry": "B2u (∥ b)", "relative_intensity": 0, "raman_active": false, "kinetic_energy": "O 87%", "motion": "bends BO₃ groups"}, {"frequency_cm-1": 677, "symmetry": "B3u (∥ a)", "relative_intensity": 0, "raman_active": false, "kinetic_energy": "O 90%", "motion": "bends BO₃ groups"}, {"frequency_cm-1": 679, "symmetry": "Ag", "relative_intensity": null, "raman_active": true, "kinetic_energy": "O 94%", "motion": "bends BO₃ groups"}, {"frequency_cm-1": 680, "symmetry": "B1g", "relative_intensity": null, "raman_active": true, "kinetic_energy": "O 92%", "motion": "bends BO₃ groups"}, {"frequency_cm-1": 705, "symmetry": "Au", "relative_intensity": null, "raman_active": false, "kinetic_energy": "B 78%, O 22%", "motion": "bends BO₃ groups"}, {"frequency_cm-1": 705, "symmetry": "B2g", "relative_intensity": null, "raman_active": true, "kinetic_energy": "B 78%, O 22%", "motion": "bends BO₃ groups"}, {"frequency_cm-1": 705, "symmetry": "B3g", "relative_intensity": null, "raman_active": true, "kinetic_energy": "B 78%, O 22%", "motion": "bends BO₃ groups"}, {"frequency_cm-1": 705, "symmetry": "B1u (∥ c)", "relative_intensity": 16, "raman_active": false, "kinetic_energy": "B 78%, O 22%", "motion": "bends BO₃ groups"}, {"frequency_cm-1": 713, "symmetry": "B2u (∥ b)", "relative_intensity": 0, "raman_active": false, "kinetic_energy": "O 75%, Mg 21%", "motion": "stretches Mg–O and V–O"}, {"frequency_cm-1": 950, "symmetry": "Ag", "relative_intensity": null, "raman_active": true, "kinetic_energy": "O 100%", "motion": "stretches B–O symmetrically"}, {"frequency_cm-1": 951, "symmetry": "B2u (∥ b)", "relative_intensity": 0, "raman_active": false, "kinetic_energy": "O 98%", "motion": "stretches B–O symmetrically"}, {"frequency_cm-1": 952, "symmetry": "B1g", "relative_intensity": null, "raman_active": true, "kinetic_energy": "O 98%", "motion": "stretches B–O symmetrically"}, {"frequency_cm-1": 956, "symmetry": "B3u (∥ a)", "relative_intensity": 0, "raman_active": false, "kinetic_energy": "O 98%", "motion": "stretches B–O symmetrically"}, {"frequency_cm-1": 1234, "symmetry": "B2u (∥ b)", "relative_intensity": 100, "raman_active": false, "kinetic_energy": "B 76%, O 23%", "motion": "stretches B–O antisymmetrically"}, {"frequency_cm-1": 1242, "symmetry": "Ag", "relative_intensity": null, "raman_active": true, "kinetic_energy": "B 75%, O 24%", "motion": "stretches B–O antisymmetrically"}, {"frequency_cm-1": 1267, "symmetry": "B3u (∥ a)", "relative_intensity": 43, "raman_active": false, "kinetic_energy": "B 75%, O 24%", "motion": "stretches B–O antisymmetrically"}, {"frequency_cm-1": 1310, "symmetry": "Ag", "relative_intensity": null, "raman_active": true, "kinetic_energy": "B 73%, O 26%", "motion": "stretches B–O antisymmetrically"}, {"frequency_cm-1": 1321, "symmetry": "B2u (∥ b)", "relative_intensity": 1, "raman_active": false, "kinetic_energy": "B 72%, O 27%", "motion": "stretches B–O antisymmetrically"}, {"frequency_cm-1": 1322, "symmetry": "B3u (∥ a)", "relative_intensity": 22, "raman_active": false, "kinetic_energy": "B 72%, O 27%", "motion": "stretches B–O antisymmetrically"}, {"frequency_cm-1": 1325, "symmetry": "B1g", "relative_intensity": null, "raman_active": true, "kinetic_energy": "B 73%, O 27%", "motion": "stretches B–O antisymmetrically"}, {"frequency_cm-1": 1346, "symmetry": "B1g", "relative_intensity": null, "raman_active": true, "kinetic_energy": "B 70%, O 29%", "motion": "stretches B–O antisymmetrically"}]}, "structure": {"cell": {"a": 9.271, "b": 12.313, "c": 2.992}, "sites": [["Mg", "2a", 0, 0, 0], ["Mg", "2d", 0, 0.5, 0.5], ["Mg", "4g", 0.0022, 0.2814, 0], ["V", "4h", 0.2397, 0.1154, 0.5], ["B", "4h", 0.2253, 0.8606, 0.5], ["O", "4g", 0.1081, 0.1424, 0], ["O", "4g", 0.117, 0.5772, 0], ["O", "4h", 0.1263, 0.3581, 0.5], ["O", "4h", 0.1487, 0.9573, 0.5], ["O", "4h", 0.1486, 0.7638, 0.5]], "relaxed_in": "r²SCAN+U (U = 1 eV on V)", "starting_structure": "a guess, made by putting other elements into another crystal's structure, and relaxing or resizing it with learned potentials"}, "ground_state": {"method": "r²SCAN+U", "program": "dft", "energy_above_hull_meV_per_atom": 0, "magnetic_order": "antiferromagnetic", "kind_of_order_is_decided_in_this_method": false}, "notes_on_the_results": {"notes": ["The second strongest line, at 423 cm⁻¹, is 80% as strong as the strongest, so a small error could make them change places.", "The Born charges, as means over directions and each element's atoms, are 2.15 for Mg, 3.24 for V, 2.15 for B and −1.94 for O. A line's dipole needn't follow from the mean Born charges, since their principal values run from 1.76 to 2.54 for Mg, from 2.44 to 4.55 for V, from 0.86 to 3.11 for B and from −2.89 to −1.18 for O.", "The remaining notes are on the crystal's structure and ground state.", "The magnetic order is undecided, since the lowest states are too close to rank with confidence.", "The gap depends on the order: in r²SCAN+U and on the same k-points, another state, with a net moment of 1.0 μB per formula unit, has a gap that is 0.10 eV narrower."]}, "run_times": {"this_property": ["r²SCAN+U finite-difference Γ-point phonons with their ground state (36 atoms, 72 k-points, spin-polarised): 56 min on 16 vCPUs (Intel Xeon).", "r²SCAN+U single point with Berry-phase polarisation, 37 runs (36 atoms, 156 k-points, spin-polarised): 34 s to 3.5 min each on 16 vCPUs, summing to 56 min.", "HSE06 single point (36 atoms, 24 k-points, spin-polarised): 10 min on 16 vCPUs (AMD EPYC).", "HSE06 DFPT permittivity and Born charges with their ground state (36 atoms, 24 k-points, further k-points of its own for the field's response, spin-polarised): 13 min on 32 vCPUs (Intel Xeon).", "Together these used 40 vCPU-hours."]}}